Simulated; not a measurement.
{"formula": "C17H19ClN2O3", "space_group": "C2", "property": "relaxed structure and formation energy", "method": {"name": "r²SCAN+rVV10", "program": "dft", "known_error": "On molecular and organic crystals with hydrogen in our tests, none with a Hubbard U, it put 14 formation energies 0.1 eV per atom below their measured enthalpies, and made volumes 5% too small, on average. Its competing phases and elements may have used any of our builds. Put on one zero, their energies agreed within 0.13 meV per atom in nine of ten, but about one magnetic run in fifty ended in another state."}, "notes": ["The hull is built from a list of measured and predicted phases of these elements, in the same method. Most of those were relaxed by a learned potential and then loosely by DFT, which in a few left the potential's cell as it was.", "The formation energy leaves out zero-point energy, which matters with so much hydrogen.", "The cohesive energy is relative to free atoms, and not to free molecules.", "An organic compound can lie far above the hull and still keep, since its bonds change only over high barriers.", "The groups are judged by their atoms' distances, and leave out bonds to metals.", "A label such as C1 counts that element's sites, in the structure's order.", "The formation energy is relative to graphite, H₂ molecules, O₂ molecules, N₂ molecules and Cl₂ molecules.", "Our list of phases has no other structure of this formula, so none was compared.", "In a crystal of molecules, the gap in r²SCAN+rVV10 was typically 35 to 45% narrower than by G₀W₀ in our tests."], "values": {"formation_energy_eV_per_atom": -0.202, "energy_above_hull_meV_per_atom": 210, "cohesive_energy_eV_per_atom": 4.84, "band_gap_eV": 3.08, "gap_is_direct": false, "least_direct_gap_eV": 3.16, "density_g_per_cm3": 1.5, "volume_Å3_per_atom": 8.85, "magnetic_order": "none", "covalent_groups_of_non_metals_per_formula_unit": {"C17H17N2O2": 1, "H2O": 1}, "dimensions_of_bonding": 0, "is_polar": true, "nearest_neighbours_Å": {"H–O": 0.98, "C–H": 1.08, "C–N": 1.34, "C–C": 1.35, "C–O": 1.35, "H–Cl": 2.13}, "neighbours": {"C1": "1 H at 1.08 Å and 2 N at 1.34 Å (N–C–N 108°)", "C2": "1 H at 1.08 Å, 1 C at 1.35 Å and 1 N at 1.38 Å (C–C–N 107°)", "C3": "2 C at 1.39 and 1.40 Å and 1 N at 1.43 Å", "C4, C5, C6 and C8": "1 H at 1.08 Å and 2 C at 1.38 to 1.40 Å (C–C–C 120 to 121°)", "C7": "3 H at 1.09 Å and 1 O at 1.43 Å", "C9": "1 O at 1.35 Å and 2 C at 1.40 Å", "H1, H3, H4, H5, H6, H7, H8, H9 and H10": "1 C at 1.08 to 1.09 Å", "H2": "1 O at 0.98 Å, facing 1 Cl at 2.13 Å (O–H···Cl 170°)", "O1": "2 H at 0.98 Å (107° apart)", "O2": "2 C at 1.35 and 1.43 Å (117° apart)", "N": "3 C (1 at 1.34, 1 at 1.38 and 1 at 1.43 Å)", "Cl": "2 H at 2.13 Å (123° apart)"}, "lowest_mixture_of_other_formulas": [{"formula": "C", "share_of_atoms": 0.369}, {"formula": "CH4", "space_group": "I-43m", "share_of_atoms": 0.179, "formation_energy_eV_per_atom": -0.258, "structure_is_from": "the Materials Project"}, {"formula": "NH3·H2O", "space_group": "Pbca", "share_of_atoms": 0.167, "formation_energy_eV_per_atom": -0.675}, {"formula": "H2O", "space_group": "R-3", "share_of_atoms": 0.143, "formation_energy_eV_per_atom": -1.067, "structure_is_from": "the Materials Project"}, {"formula": "NH4Cl", "space_group": "P-43m", "share_of_atoms": 0.143, "formation_energy_eV_per_atom": -0.706, "structure_is_from": "the Materials Project"}], "energy_above_that_mixture_meV_per_atom": 210}, "measured": ["Measured at 298 K: a = 15.671 Å, b = 9.420 Å, c = 5.403 Å and β = 90.16° (Wan et al., Acta Crystallographica E, 2008; COD 2219882). The relaxed volume is 6.8% smaller. In the measured cell, the relaxed fractional coordinates put every atom but H within 0.09 Å of its measured place, and every H within 0.24 Å. A measured place of H is often rough, above all where it was found with X-rays, which hardly see H and put it too near the atom that it is bonded to.", "Measured: volume 9.49 Å³/atom (298 K, diffraction)."], "structure": {"cell": {"a": 14.925, "b": 9.379, "c": 5.316, "beta": 91.89}, "sites": [["C", "2a", 0, 0, 0], ["C", "4c", 0.0269, 0.7755, 0.9], ["C", "4c", 0.0981, 0.9658, 0.6433], ["C", "4c", 0.1061, 0.112, 0.5997], ["C", "4c", 0.1433, 0.8691, 0.4955], ["C", "4c", 0.1596, 0.16, 0.4109], ["C", "4c", 0.189, 0.5251, 0.0563], ["C", "4c", 0.1981, 0.9174, 0.3064], ["C", "4c", 0.2072, 0.0637, 0.265], ["H", "2a", 0, 0.1156, 0], ["H", "4c", 0.0047, 0.3813, 0.1482], ["H", "4c", 0.0509, 0.6869, 0.7922], ["H", "4c", 0.0712, 0.1896, 0.711], ["H", "4c", 0.1373, 0.7554, 0.5258], ["H", "4c", 0.1496, 0.5901, 0.1809], ["H", "4c", 0.1441, 0.4614, 0.9347], ["H", "4c", 0.1646, 0.2732, 0.3744], ["H", "4c", 0.2329, 0.8401, 0.1943], ["H", "4c", 0.2333, 0.4552, 0.1681], ["O", "2a", 0, 0.3194, 0], ["O", "4c", 0.2402, 0.6217, 0.9104], ["N", "4c", 0.0433, 0.9162, 0.8396], ["Cl", "2b", 0, 0.4903, 0.5]], "relaxed_in": "r²SCAN+rVV10", "before_relaxation": {"source": "a measured one from the Crystallography Open Database", "space_group": "C2", "cell": {"a": 15.671, "b": 9.42, "c": 5.403, "beta": 90.16}, "sites": [["C", "2a", 0, 0, 0], ["C", "4c", 0.0257, 0.7782, 0.9017], ["C", "4c", 0.0966, 0.9665, 0.6433], ["C", "4c", 0.1043, 0.111, 0.5964], ["C", "4c", 0.1407, 0.8702, 0.5021], ["C", "4c", 0.1573, 0.1575, 0.4097], ["C", "4c", 0.1934, 0.522, 0.0497], ["C", "4c", 0.1944, 0.9168, 0.3141], ["C", "4c", 0.2036, 0.0604, 0.2691], ["H", "2a", 0, 0.0987, 0], ["H", "4c", 0, 0.3775, 0.1277], ["H", "4c", 0.0466, 0.6985, 0.8205], ["H", "4c", 0.0738, 0.1762, 0.6906], ["H", "4c", 0.1346, 0.7736, 0.5322], ["H", "4c", 0.1573, 0.5749, 0.1594], ["H", "4c", 0.1588, 0.4659, 0.9402], ["H", "4c", 0.1622, 0.2541, 0.3775], ["H", "4c", 0.2242, 0.8513, 0.2188], ["H", "4c", 0.2299, 0.4608, 0.1447], ["O", "2a", 0, 0.3248, 0], ["O", "4c", 0.2443, 0.618, 0.908], ["N", "4c", 0.042, 0.918, 0.8406], ["Cl", "2b", 0, 0.4933, 0.5]]}}, "notes_on_the_results": {"notes": ["DFT reaches this structure both by itself and after a learned potential has taken the relaxation's first steps. No distortion of lower symmetry was looked for, except any that an order of spins or orbitals brings, so the crystal may be unstable against one.", "Its volume ends 7% smaller than in the measured structure from which it began. The calculation leaves out thermal and zero-point expansion.", "The strongest bonds, judged by their lengths, form separate C₁₇H₁₇O₂N₂ and H₂O groups and single Cl atoms, and the shortest contact between those is H–O at 1.91 Å. Between atoms other than H it is C–O at 3.00 Å.", "No moments survive from a start with parallel spins.", "The band gap is indirect, from a point near k = (0.17, 0, −0.17) to the zone-boundary point k = (1, 0, −0.5). The least direct gap lies at the zone-boundary point k = (1, 0, −0.5). Here k is in the reciprocal axes of the conventional cell."]}, "run_times": {"relaxation_and_ground_state": ["The learned potential PET-MAD, first guess at the structure, which DFT may not use (42 atoms): 26 s on 4 vCPUs (AMD EPYC).", "r²SCAN+rVV10 single point, 2 runs (42 atoms, 24 k-points, spin-polarised): 12 to 27 s each on 16 vCPUs (Intel Xeon).", "r²SCAN+rVV10 relaxation, 5 runs (42 atoms): from 9 s (24 k-points, 6 steps) to 29 s (96 k-points, 2 steps) on 16 vCPUs, summing to 94 s.", "r²SCAN+rVV10 single point with band energies, 2 runs (42 atoms, 30 k-points): 10 s (bands at 63 k-points) and 14 s (bands at 30 k-points) on 16 vCPUs.", "Together these used 44 vCPU-minutes."]}}